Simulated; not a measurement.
{"property": "core-level binding energies and their shifts (XPS)", "surface": "AlN(0001), with three F for every four top Al atoms", "species": "InMe3 (trimethylindium), after a reaction on the surface. It is split into C2H6In (bonded to the surface's Al and F) and CH3 (bonded to the surface's Al). Within the adsorbate 1 In–C bond opened. Within the slab 7 Al–F bonds opened and 2 Al–F bonds formed.", "structure_from": "r²SCAN+rVV10 in our DFT code relaxed it, after a search with a learned potential. That search was for the whole adsorbate and met this product on the way, so other products may lie lower, and the barrier to it wasn't calculated. In that functional it lies at -3.45 eV from the clean slab and the free adsorbate.", "series": ["Core levels of the products of the adsorption of the compounds MMe3 on AlN(0001), with three F for every four top Al atoms, changing the central atom M", "Core levels of the products of the adsorption of InMe3 on F-ended (0001) faces of semiconductors, changing the compound", "Core levels of the products of the adsorption of InMe3 on AlN(0001), changing how the surface is ended"], "slab": "The slab was cut from the bulk crystal, with 4 bilayers, and H on three in four of the back's N atoms, which fills its bands. The lowest 2 bilayers and those H are held. The top's arrangement is the lowest in DFT of several that annealing with the learned potential PET-MAD-S proposed. Here its cell has 48 N, 48 Al, 18 H, 9 F, In and 3 C in all, on 1.00 nm², which makes 1.00 of the added species per nm². The slab is undoped, so the field of the crystal's spontaneous polarisation isn't screened by carriers. Its lowest empty level lies at its back, which narrows its gap and can take an adsorbate's electron. In the pattern that was calculated for this cell, two F in three lean into uneven bridges.", "definition": "A binding energy is the energy that takes one electron out of that atom's core shell, with the other electrons relaxed and the nuclei held, as in the main line of an X-ray photoelectron spectrum (XPS). It counts from the clean face's vacuum level, with the substrate's own lines held where they are on the clean face, as spectra are aligned in practice. A measured spectrum counts from the sample's Fermi level, and so lies several eV lower, so it's the distances between the lines here, the substrate's included, that compare with one. A shift is this line less the other, so that a positive one is a higher binding energy. Its initial-state part is the change in the depth of the shell's Kohn–Sham level without a hole, and its final-state part is the rest, which is negative where the hole is better screened. Satellites, multiplets and vibrations are left out.", "method": "Plane-wave PAW DFT in VASP 6.6.1, in r²SCAN, HSE06 and PBEsol, all on that one structure, with a cutoff of 450 eV, real-space projectors, Gaussian smearing of 0.05 eV, the Γ point, and the Coulomb kernel cut off across the vacuum. The PAW files are N_GW, Al_GW, H, F, In_d and C. Each energy is the difference of two self-consistent total energies, with and without the hole (ΔSCF). The hole is spherical and has no spin, and the rest of the core is frozen. The runs have no spin. The electron leaves the slab. Our own classical correction turns the thin slab, with a hole in every cell, into a thick solid with one hole. It treats the hole as a charge in a layered dielectric (after Komsa and Pasquarello, Phys. Rev. Lett. 110, 095505, 2013), whose permittivity is the slab's own answer to a field in r²SCAN. With a hole the bands' fillings are held, with few or no empty bands, so VASP's warnings of too few bands and of their order are expected. The energy is minimised until a step gains under 3 meV, or for at most 16 steps (twice, if those still gain over 30), in PBEsol from the ground state's orbitals, and then in each other functional from the last one's. That aims at the state which grows out of the ground state, though where the hole pulls an empty level down, electrons can drift into it. Charges are Bader's, from critic2, and count the hole's own. They're only a rough guide to a shift, since a hole makes its atom's basin swell, and the border between two atoms of one element moves easily. So a species' gain of Bader electrons overstates what the hole draws from the slab, most of all where its atom is bonded to the surface. A bond here is a distance within about 0.4 Å of the sum of two covalent radii.", "scale": "The calculation gives only differences, so each functional is made to match one measured line of each element, which no shift depends on: In 3d5/2 at 443.9 eV from the Fermi level in indium (as given by the X-Ray Data Booklet), with HSE06 made to match r²SCAN on InMe3 gas instead; C 1s at 290.84 eV in CH4 gas (as given by Wang and Chong, 2025); Al 2p3/2 at 72.7 eV from the Fermi level in aluminium (as given by Preobrajenski et al., 2021), with HSE06 made to match r²SCAN on AlCl3 gas instead; F 1s at 694.31 eV in HF gas (as given by Beach, 1985); N 1s at 405.52 eV in NH3 gas (as given by Jana and Herbert, 2023). ", "known_errors": "Our lab check was on OH, water and small molecules on oxides, half of them on TiO₂. r²SCAN missed 14 measured shifts between two lines of one element in one sample by 0.30 eV on average, or 11% of their mean size (HSE06 by 0.31 eV and PBEsol by 0.29 eV), and by 1.1 at most, and had the right sign in 14 of the 14 of 0.2 eV or more. It missed 4 distances between lines of unlike elements by 0.34 eV on average, or 0.16% (HSE06 by 0.26 eV and PBEsol by 0.53 eV), and by 0.5 at most. That met our own marks. It had no case like this one, with such a species on this sort of substrate, so these values' errors may be larger. The scale of In and Al is set in a metallic crystal, and carries over to other materials less well. On such scales r²SCAN's binding energies of gases were off from measurements by -0.1 to +0.1 eV for Sn, -1.2 to -0.3 eV for Ti, -1.1 to -0.3 eV for Cr, +0.3 to +0.4 eV for Fe and +0.2 to +0.9 eV for Co (at most 0.3%), and no other element was tested. A distance between such a line and another element's has that error too, and shifts between like compounds should be surer. On the molecules by which we chose the PAW files, r²SCAN's shifts differed on average from those of all-electron PySCF, whose whole core relaxes, by 0.04 eV for In (2%; 3 molecules; 0.08 eV in the final-state part alone), 0.05 eV for C (1%; 10 molecules; 0.03 eV in the final-state part alone), 0.15 eV for Al (6%; 6 molecules; 0.09 eV in the final-state part alone), 0.03 eV for F (3%; 8 molecules; 0.01 eV in the final-state part alone) and 0.04 eV for N (1%; 8 molecules; 0.02 eV in the final-state part alone). In tests on a few insulators and semiconductors, a line moved by 0.03 eV on average and 0.16 at most with the holes twice as far apart, at the same coverage (21 holes, in PBEsol); by 0.03 eV on average and 0.10 at most with a thicker slab (9 holes, in PBEsol); by 0.01 eV on average and 0.08 at most with a finer k-mesh (15 holes, in PBEsol); by 0.03 eV on average and 0.13 at most with a cutoff of 600 eV and exact projectors (9 holes, in r²SCAN). Between our thin slabs of one compound, the distance of the substrate's own lines from each other varies by up to about 0.4 eV (0.7 in SrTiO₃). No shift of a surface species from a free molecule was checked against measurements, and such a one also has the error of the face's vacuum level. The lines are for this coverage, and include the field of the species in the other cells. In three PBEsol tests outside metals, a quarter of the coverage moved a line by 0.14 to 0.37 eV, or 14 to 27% of the species' change to the vacuum level. A line also depends on its structure: bonds 0.02 Å shorter moved one molecule's Hf 4f by 0.22 eV.", "not_calculated": "The lines of 1 further sort of atom in or beside the species.", "substrate": {"about": "Its own lines are of a hole on one atom near the clean slab's middle, which is only 5 Å under its outermost atoms, moved by their initial-state shifts to the mean of that element's atoms there.", "doubt": "This polar slab has a field of its own, which tilted the inner levels by about 0.38 eV a bilayer in a PBEsol test of one ending. That lowers the top's lines against the substrate's own by roughly 0.55 eV, which isn't taken out, and can be most of a shift.", "binding_energy_eV": {"Al 2p3/2": {"r²SCAN": 80.04, "HSE06": 80.06, "PBEsol": 79.88}, "N 1s": {"r²SCAN": 403.33, "HSE06": 403.48, "PBEsol": 403.47}}, "standard_deviation_of_those_atoms'_levels_in_r²SCAN_eV": {"Al": 0.25, "N": 0.09}, "electronic_permittivity_in_the_slab's_middle_in_r²SCAN": 4.3, "change_of_the_vacuum_level_from_the_clean_face's_in_r²SCAN_eV": -0.45}, "lines": [{"line": "In 3d5/2", "atom": "In1", "which_is": "In in C2H6In, bonded to 2 C, and to 2 F of the surface", "atoms_like_it_with_itself": 1, "bond_lengths_ang": {"C": [2.1, 2.15], "surface F": [2.22, 2.22]}, "height_over_the_clean_face's_outermost_heavy_atom_ang": 1.5, "binding_energy_eV": {"r²SCAN": 451.85, "HSE06": 451.89, "PBEsol": 451.78}, "shifts": [{"from": "free InMe3's In bonded to 3 C", "eV": {"r²SCAN": 1.35, "HSE06": 1.4, "PBEsol": 1.28}, "initial-state_part_in_r²SCAN_eV": 2.24, "final-state_part_in_r²SCAN_eV": -0.89}], "in_r²SCAN": {"bader_charge_without_and_with_the_hole_e": [1.45, 1.87], "species'_gain_of_bader_electrons_with_the_hole": 0.18, "correction_for_the_hole's_images_already_included_eV": 3.62}}, {"line": "C 1s", "atom": "C2", "which_is": "C in CH3, bonded to 3 H, and to Al of the surface", "atoms_like_it_with_itself": 1, "bond_lengths_ang": {"H": [1.09, 1.09, 1.1], "surface Al": [1.96]}, "height_over_the_clean_face's_outermost_heavy_atom_ang": 0.3, "binding_energy_eV": {"r²SCAN": 288.58, "HSE06": 288.65, "PBEsol": 288.7}, "shifts": [{"from": "free InMe3's C bonded to 3 H and In", "eV": {"r²SCAN": -0.77, "HSE06": -0.73, "PBEsol": -0.78}, "initial-state_part_in_r²SCAN_eV": 0.14, "final-state_part_in_r²SCAN_eV": -0.91}], "in_r²SCAN": {"bader_charge_without_and_with_the_hole_e": [-0.7, -1.39], "species'_gain_of_bader_electrons_with_the_hole": 0.2, "correction_for_the_hole's_images_already_included_eV": 3.39}}, {"line": "C 1s", "atom": "C3", "which_is": "C in C2H6In, bonded to 3 H and In, and to Al of the surface", "atoms_like_it_with_itself": 1, "bond_lengths_ang": {"H": [1.09, 1.1, 1.1], "In": [2.15], "surface Al": [2.35]}, "height_over_the_clean_face's_outermost_heavy_atom_ang": 0.5, "binding_energy_eV": {"r²SCAN": 290.47, "HSE06": 290.56, "PBEsol": 290.54}, "shifts": [{"from": "free InMe3's C bonded to 3 H and In", "eV": {"r²SCAN": 1.12, "HSE06": 1.17, "PBEsol": 1.07}, "initial-state_part_in_r²SCAN_eV": 2.48, "final-state_part_in_r²SCAN_eV": -1.36}], "in_r²SCAN": {"bader_charge_without_and_with_the_hole_e": [-0.6, -1.34], "species'_gain_of_bader_electrons_with_the_hole": 0.16, "correction_for_the_hole's_images_already_included_eV": 3.47}}, {"line": "C 1s", "atom": "C4", "which_is": "C in C2H6In, bonded to 3 H and In", "atoms_like_it_with_itself": 1, "bond_lengths_ang": {"H": [1.09, 1.09, 1.09], "In": [2.1]}, "height_over_the_clean_face's_outermost_heavy_atom_ang": 2.9, "binding_energy_eV": {"r²SCAN": 290.11, "HSE06": 290.18, "PBEsol": 290.26}, "shifts": [{"from": "free InMe3's C bonded to 3 H and In", "eV": {"r²SCAN": 0.76, "HSE06": 0.79, "PBEsol": 0.78}, "initial-state_part_in_r²SCAN_eV": 1.66, "final-state_part_in_r²SCAN_eV": -0.9}], "in_r²SCAN": {"bader_charge_without_and_with_the_hole_e": [-0.39, -1.21], "species'_gain_of_bader_electrons_with_the_hole": 0.13, "correction_for_the_hole's_images_already_included_eV": 3.84}}, {"line": "Al 2p3/2", "atom": "Al5", "which_is": "surface Al bonded to 3 N, and to C of the species", "atoms_like_it_with_itself": 1, "bond_lengths_ang": {"N": [1.93, 1.93, 1.94], "species C": [1.96]}, "height_over_the_clean_face's_outermost_heavy_atom_ang": -1.6, "binding_energy_eV": {"r²SCAN": 79.14, "HSE06": 79.15, "PBEsol": 79.03}, "shifts": [{"from": "the substrate's own line", "eV": {"r²SCAN": -0.9, "HSE06": -0.91, "PBEsol": -0.85}, "initial-state_part_in_r²SCAN_eV": -1.03, "final-state_part_in_r²SCAN_eV": 0.13}], "in_r²SCAN": {"bader_charge_without_and_with_the_hole_e": [2.35, 2.54], "correction_for_the_hole's_images_already_included_eV": 3.17}}, {"line": "Al 2p3/2", "atom": "Al6", "which_is": "surface Al bonded to 3 N, and to C of the species", "atoms_like_it_with_itself": 1, "bond_lengths_ang": {"N": [1.85, 1.86, 1.88], "species C": [2.35]}, "height_over_the_clean_face's_outermost_heavy_atom_ang": -1.8, "binding_energy_eV": {"r²SCAN": 80.4, "HSE06": 80.46, "PBEsol": 80.22}, "shifts": [{"from": "the substrate's own line", "eV": {"r²SCAN": 0.36, "HSE06": 0.4, "PBEsol": 0.34}, "initial-state_part_in_r²SCAN_eV": 0.34, "final-state_part_in_r²SCAN_eV": 0.02}], "in_r²SCAN": {"bader_charge_without_and_with_the_hole_e": [2.39, 2.56], "correction_for_the_hole's_images_already_included_eV": 3.17}}, {"line": "F 1s", "atom": "F7", "which_is": "surface F bonded to Al, and to In of the species", "atoms_like_it_with_itself": 2, "bond_lengths_ang": {"Al": [1.72], "species In": [2.22]}, "height_over_the_clean_face's_outermost_heavy_atom_ang": -0.1, "binding_energy_eV": {"r²SCAN": 691.86, "HSE06": 691.79, "PBEsol": 691.77}, "in_r²SCAN": {"bader_charge_without_and_with_the_hole_e": [-0.85, -0.05], "range_of_the_like_atoms'_initial-state_shifts_from_this_one_eV": [0.0, 0.06], "correction_for_the_hole's_images_already_included_eV": 3.35}}, {"line": "Al 2p3/2", "atom": "Al8", "which_is": "surface Al bonded to F and 3 N", "atoms_like_it_with_itself": 2, "bond_lengths_ang": {"F": [1.65], "N": [1.9, 1.91, 1.91]}, "height_over_the_clean_face's_outermost_heavy_atom_ang": -1.7, "binding_energy_eV": {"r²SCAN": 79.53, "HSE06": 79.55, "PBEsol": 79.37}, "shifts": [{"from": "the substrate's own line", "eV": {"r²SCAN": -0.51, "HSE06": -0.51, "PBEsol": -0.51}, "initial-state_part_in_r²SCAN_eV": -0.94, "final-state_part_in_r²SCAN_eV": 0.43}], "in_r²SCAN": {"bader_charge_without_and_with_the_hole_e": [2.43, 2.79], "range_of_the_like_atoms'_initial-state_shifts_from_this_one_eV": [0.0, 0.11], "correction_for_the_hole's_images_already_included_eV": 3.12}}, {"line": "Al 2p3/2", "atom": "Al9", "which_is": "surface Al bonded to 3 N", "atoms_like_it_with_itself": 1, "bond_lengths_ang": {"N": [1.82, 1.82, 1.83]}, "height_over_the_clean_face's_outermost_heavy_atom_ang": -2.1, "binding_energy_eV": {"r²SCAN": 80.66, "HSE06": 80.74, "PBEsol": 80.49}, "shifts": [{"from": "the substrate's own line", "eV": {"r²SCAN": 0.62, "HSE06": 0.68, "PBEsol": 0.61}, "initial-state_part_in_r²SCAN_eV": 0.44, "final-state_part_in_r²SCAN_eV": 0.18}], "in_r²SCAN": {"bader_charge_without_and_with_the_hole_e": [2.37, 2.58], "correction_for_the_hole's_images_already_included_eV": 3.06}}], "agreement_of_the_functionals": {"shifts_whose_sign_they_agree_on": 8, "shifts_whose_sign_they_disagree_on": 0, "their_mean_span": "0.06 eV, or 8% of the shifts' mean size"}, "clean_face's_top_atoms'_binding_energies_in_r²SCAN_eV": ["F bonded to Al, 0.0 Å deep: 690.78", "Al bonded to 3 N and 2 F, 1.7 Å deep: 81.33", "F bonded to 2 Al, 0.5 Å deep: 692.13", "Al bonded to F and 3 N, 1.7 Å deep: 80.08", "Al bonded to F and 3 N, 1.8 Å deep: 80.69"], "structure": {"about": "In Å, with z along the outward normal. The atoms with lines are numbered, and the rest of the species and the slab's nearest atoms follow.", "cell_ang": [[10.752, 0.0, 0.0], [-5.376, 9.311, 0.0], [0.0, 0.0, 25.0]], "atoms": ["In1 0.00 0.00 0.00", "C2 3.91 -0.08 -1.14", "C3 0.98 -1.66 -0.95", "C4 -0.76 1.36 1.41", "Al5 3.76 -0.18 -3.10", "Al6 1.07 -1.78 -3.30", "F7 0.95 1.31 -1.53", "Al8 1.06 4.45 -3.17", "Al9 6.42 1.34 -3.53", "H -0.06 1.51 2.23", "H -1.71 0.98 1.79", "H -0.92 2.28 0.86", "H 3.11 0.48 -0.66", "H 4.83 0.47 -0.90", "H 4.02 -1.06 -0.67", "H 1.46 -2.44 -0.36", "H 0.14 -2.15 -1.46", "H 1.80 -1.15 -1.48", "F 1.03 4.39 -1.52", "Al 1.06 1.37 -3.24", "N 5.53 -0.21 -3.85", "N 5.54 2.91 -3.82", "N 8.23 1.34 -3.83", "N 2.85 -1.75 -3.80", "N 0.17 -3.31 -3.82", "N 0.16 -0.22 -3.79", "N 0.17 6.01 -3.80", "N 2.85 4.46 -3.82", "N 0.15 2.90 -3.83", "N 2.84 1.36 -3.81", "F 3.83 6.18 -1.55", "F -1.60 -0.15 -1.53", "F 3.64 -3.28 -1.52", "F 9.07 2.71 -1.53", "F 3.80 2.88 -1.52", "F 6.54 -1.53 -1.55", "F 1.05 -4.85 -1.52", "Al 3.74 6.00 -3.21", "N 6.43 1.35 -6.30", "Al 5.52 2.93 -5.72", "Al 5.52 -0.23 -5.73", "Al 8.25 1.35 -5.73"]}, "run_times": ["the ground state of a slab in VASP, in PBEsol and then r²SCAN and then HSE06, with its answer to a field (127 atoms): 817 s on 16 vCPUs (Intel Xeon).", "a core hole of a slab in VASP, in PBEsol and then r²SCAN and then HSE06, 9 runs (127 atoms): 412 to 904 s each on 16 vCPUs (AMD EPYC, Intel Xeon)."]}